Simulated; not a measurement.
{"formula": "LaAl3(BO3)4", "space_group": "R32", "property": "elastic stiffness", "method": {"name": "r²SCAN, from the stresses under strains of about 1% with the atoms relaxed, at 0 K", "program": "dft", "known_error": "In our tests of r²SCAN on semiconductors and insulators without moments, the bulk modulus was typically 6% from the measured one (167 crystals), and the shear modulus 4%, mostly too high (57)."}, "notes": ["The constants are the independent ones, in Voigt's notation, with x along a and y in the plane of a and b.", "The first three moduli are a polycrystal's, as Hill's means of Reuss's and Voigt's bounds, and they give the sound speeds and the Debye temperature. The hydrostatic bulk modulus is a single crystal's, in the limit of zero pressure. The minimum conductivity is Cahill's estimate of what vibrations alone would carry in the same solid fully disordered, at high temperature, and isn't the crystal's.", "An elastically stable crystal can still have unstable vibrations.", "The remaining notes are on the crystal's structure and ground state.", "The gap in r²SCAN is typically 20 to 30% too narrow, by our tests."], "structure": {"cell": {"a": 9.366, "c": 7.357}, "sites": [["La", "3a", 0, 0, 0], ["Al", "9d", 0.5567, 0, 0], ["B", "3b", 0, 0, 0.5], ["B", "9e", 0.4402, 0, 0.5], ["O", "9e", 0.589, 0, 0.5], ["O", "9e", 0.8514, 0, 0.5], ["O", "18f", 0.0345, 0.2225, 0.195]], "relaxed_in": "r²SCAN", "starting_structure": "a calculated one from the Alexandria database"}, "values": {"bulk_modulus_GPa": 196, "shear_modulus_GPa": 85.7, "young_modulus_GPa": 224, "poisson_ratio": 0.31, "elastically_stable": true, "elastic_constants_GPa": {"C11": 391, "C12": 203, "C13": 105, "C33": 244, "C44": 74.1, "C14": 19.4}, "density_g_per_cm3": 4.06, "hydrostatic_bulk_modulus_GPa": 186, "bulk_modulus_bounds_GPa": [186, 206], "shear_modulus_bounds_GPa": [81.9, 89.4], "universal_anisotropy_index": 0.56, "bulk_over_shear_modulus": 2.29, "young_moduli_along_x_y_z_GPa": [263, 263, 207], "linear_compressibilities_along_x_y_z_per_TPa": [1.13, 1.13, 3.12], "longitudinal_sound_speed_km_per_s": 8.74, "transverse_sound_speed_km_per_s": 4.6, "mean_sound_speed_km_per_s": 5.14, "debye_temperature_K": 727, "minimum_lattice_thermal_conductivity_W_per_m_K": 2.3}, "ground_state": {"method": "r²SCAN", "program": "dft", "energy_above_hull_meV_per_atom": 0, "magnetic_order": "none"}, "run_times": {"this_property": ["r²SCAN relaxation in a fixed cell for the elastic constants, 5 runs (20 atoms, 100 k-points): from 9 s (2 steps) to 21 s (5 steps) on 16 vCPUs (AMD EPYC), summing to 88 s."]}}